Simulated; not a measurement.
{"formula": "K3PdHS2O6Cl2", "space_group": "Cmc2_1", "property": "band gap under pressure", "method": {"name": "r²SCAN, from cells of slightly less and more volume with the shape and atoms relaxed, at 0 K", "program": "dft", "known_error": "In our tests of r²SCAN on nine mostly stiff crystals without moments, the gap's dE/d ln V was on average 1.0 eV from the measured one and its dE/dP 7 meV per GPa, though a soft crystal's error per GPa can be many times that."}, "notes": ["The remaining notes are on the crystal's structure and ground state.", "In our tests on compounds of Rh, Ir, Pd, Pt or Au with oxygen or a halogen, the gap in r²SCAN was typically 30 to 50% narrower than HSE06's, which may itself be too wide."], "caution": "Some of these results are doubtful; see the notes after them.", "structure": {"cell": {"a": 15.113, "b": 10.405, "c": 7.034}, "sites": [["K", "4a", 0, 0.1226, 0], ["K", "8b", 0.2232, 0.3571, 0.1813], ["Pd", "4a", 0, 0.2495, 0.5257], ["H", "4a", 0, 0.4924, 0.7517], ["S", "8b", 0.1091, 0.3544, 0.6822], ["Cl", "8b", 0.1119, 0.1191, 0.3752], ["O", "8b", 0.0787, 0.4882, 0.7459], ["O", "8b", 0.1286, 0.2763, 0.8534], ["O", "8b", 0.1897, 0.3745, 0.5691]], "relaxed_in": "r²SCAN", "starting_structure": "a calculated one from the Materials Project"}, "values": {"gap_slope_with_pressure_meV_per_GPa": -23.8, "gap_slope_with_log_volume_eV": 0.46, "least_direct_gap_slope_with_log_volume_eV": 0.41, "hydrostatic_bulk_modulus_GPa": 19.4}, "ground_state": {"method": "r²SCAN", "program": "dft", "energy_above_hull_meV_per_atom": 62, "band_gap_eV": 2.61, "magnetic_order": "none"}, "notes_on_the_results": {"notes": ["With 2% less and more volume (steps of 0.02 in ln V), and the shape and atoms relaxed, the pressure changes by +0.41 and −0.37 GPa, which is a bulk modulus of 19.4 GPa. Each 1% of volume changes a by 0.15%, b by 0.51% and c by 0.34%.", "The r²SCAN gap changes by −9 meV when squeezed and by +9 meV when stretched, so dE/d ln V is 0.46 eV and dE/dP is −23.8 meV per GPa.", "The least direct gap changes by −8 meV when squeezed and by +8 meV when stretched, so its dE/d ln V is 0.41 eV and its dE/dP is −21.2 meV per GPa.", "Its elastic constants didn't settle whether the structure is mechanically stable, and these results are for it with its symmetry kept.", "A slope of under 1 eV in the volume is within the method's error, so even its sign is unsure."]}, "run_times": {"this_property": ["r²SCAN relaxation in a fixed cell, 6 runs (30 atoms, 72 k-points): from 30 s (2 steps) to 68 s (7 steps) on 16 vCPUs (AMD EPYC), summing to 4.5 min.", "r²SCAN single point with band energies, 3 runs (30 atoms, 24 k-points): from 17 s (bands at 24 k-points) to 20 s (bands at 30 k-points) on 16 vCPUs (AMD EPYC), summing to 55 s.", "Together these used 87 vCPU-minutes."]}}